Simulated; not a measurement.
{"formula": "NbNi3", "space_group": "Pmmn", "property": "relaxed structure and ground state", "method": {"name": "rev-vdW-DF2", "program": "VASP 6.6.1", "in_general": "The crystal is relaxed with density functional theory in VASP, a plane-wave PAW code, using rev-vdW-DF2, a nonlocal van der Waals functional, with spin. DFT starts from a learned potential's guess (PET-MAD or PET-OMat) where that lies near the starting structure, and from the starting structure too where the guess goes far. A few collinear magnetic orders are tried wherever a moment survives, and the relaxation keeps the starting symmetry unless such an order lowers it. All this is at 0 K, for perfectly ordered crystals, without zero-point energy, spin–orbit coupling or a Hubbard U. VASP gives the energies, forces and stresses, and our own optimiser moves the atoms and the cell, with the stress corrected for the finite cutoff."}, "structure": {"origin_choice": 2, "cell": {"a": 4.231, "b": 5.085, "c": 4.528}, "sites": [["Nb", "2a", 0.25, 0.25, 0.1513], ["Ni", "2b", 0.25, 0.75, 0.1819], ["Ni", "4e", 0.25, 0.0006, 0.6592]], "relaxed_in": "rev-vdW-DF2", "starting_structure": "a measured one from the Crystallography Open Database", "before_relaxation": {"space_group": "Pmmn", "origin_choice": 2, "cell": {"a": 4.25, "b": 5.11, "c": 4.54}, "sites": [["Nb", "2a", 0.25, 0.25, 0.167], ["Ni", "2b", 0.25, 0.75, 0.167], ["Ni", "4e", 0.25, 0, 0.667]]}}, "values": {"volume_Å3_per_atom": 12.18, "density_g_per_cm3": 9.17, "formation_energy_eV_per_atom": -0.33, "band_gap_eV": 0.0, "magnetic_order": "none"}, "measured": ["Measured at an unlisted temperature: a = 4.250 Å, b = 5.110 Å and c = 4.540 Å (Zhurnal Neorganicheskoi Khimii 3, 1626, 1958; COD 1522733). The relaxed volume is 1.2% smaller. In the measured cell, the relaxed fractional coordinates put every atom within 0.08 Å of its measured place."], "notes_on_the_results": {"notes": ["Relaxed NbNi₃: space group Pmmn, 8 atoms in the primitive cell, 12.18 Å³ per atom, 9.17 g/cm³", "Neighbours: Nb has 12 Ni at 2.55 to 2.63 Å [anticuboctahedron]. Ni1 has 8 Ni (2 at 2.51, 4 at 2.57 and 2 at 2.69 Å) and 4 Nb (2 at 2.55 and 2 at 2.60 Å) [anticuboctahedron]. Ni2 has 8 Ni at 2.51 to 2.69 Å and 4 Nb (1 at 2.56, 2 at 2.61 and 1 at 2.63 Å) [anticuboctahedron]. The shortest Nb–Nb distance is 3.58 Å.", "Formation energy: −0.330 eV per atom, from bcc Nb (space group Im-3m) and ferromagnetic fcc Ni (space group Fm-3m).", "Magnetism: no moments. No lower state came from starting with parallel spins.", "Band gap (rev-vdW-DF2): none, so it is a metal. The density of states at the Fermi level, averaged over about 0.1 eV, is 0.66 per eV per atom."]}, "run_times": {"this_calculation": ["VASP, rev-vdW-DF2 single point, 5 runs (8 atoms): from 69 s (48 k-points, spin-polarised, light settings) to 7.7 min (240 k-points, spin-polarised, light settings) on 16 vCPUs, summing to 16 min.", "The learned potential PET-OMat, finite-difference Hessian to precondition DFT's relaxation, 2 runs (8 atoms): 8 s each on 4 vCPUs (Intel Xeon).", "VASP, rev-vdW-DF2 relaxation, 2 runs (8 atoms, 3 steps): 4.1 min (200 k-points) and 13 min (490 k-points) on 16 vCPUs (AMD EPYC).", "VASP, rev-vdW-DF2 single point with band energies (8 atoms, 490 k-points, bands at 220 k-points): 6.7 min on 16 vCPUs (AMD EPYC).", "Together these used 11 vCPU-hours."]}}